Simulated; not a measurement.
{"material": "amorphous AlLaO₃ on Ge", "family": "amorphous insulators on silicon, germanium and other cubic channels", "design": {"channel": "Ge", "host": "Al", "guest": "La", "share": 0.5, "nitrogen": 0}, "what": "one cell of amorphous AlLaO₃", "formula": "Al21La21O63", "method": "Quenched from the melt with the learned potential PET-MAD, which also gave the vibrations, and relaxed with its cell in r²SCAN (our DFT code). The gap with vibrations is from one snapshot, so its difference from the gap at rest is noisy. A gap is at Γ. It passes over one filled level for every 20 anions, and up to as many empty ones that are spread over fewer than ten atoms. The optical permittivity is from r²SCAN in VASP.", "check_against_measurements": {"summary": "This method failed its check, against internal photoemission from one group on 12 channels and photoemission from seven groups on silicon. Between channels, a change in the insulator's conduction edge over the channel's valence edge was 0.68 eV off (root mean square), where 0.5 was allowed and predicting no change gives 0.70. A change of insulator was 0.69 eV off for electrons, against 0.64, and 0.87 for holes, against 0.92. Without silica, both were about twice as far off as predicting no change. Against internal photoemission, the conduction edges of insulators other than silica lay 0.5 eV too low on silicon, on average, and 0.5 eV too high on germanium. Barriers for holes were 0.7 eV too high on average, and Al₂O₃'s and HfO₂'s on silicon 0.9 to 2.3 eV too high. Nine of the alloy channels weren't compared, SiGe among them. The channel's gap, which the barrier for electrons subtracts, is unchecked, as are the density, the permittivity and the bonds.", "properties": {}}, "caveats": ["By our own rule, a cell is partly crystallised if its cations' strongest Bragg peak is over half a perfect crystal's. Glassy ones have 0.15 to 0.4 of it, and some lie between.", "The hybrid's gaps of these glasses can miss those of real films by about 2 eV either way. Silica's is 9.9 eV against a measured 8.9 (Afanas'ev and Stesmans, 2000)."], "quench_ps": 14.7, "partly_crystallised": false, "density_g_cm3": 4.832, "optical_permittivity_zz": 3.422, "gap_ev": {"r2scan": 4.342, "hse06": 5.389, "dielectric_dependent_pbe0": 6.514, "dielectric_dependent_pbe0_with_vibrations": 6.238}, "cations": {"Al": {"anions_around": 4.095, "median_bond_angstrom": 1.767}, "La": {"anions_around": 6.857, "median_bond_angstrom": 2.507}}, "largest_force_left_ev_angstrom": 0.035, "structure_from_learned_potential": {"lattice_angstrom": [[11.56, 0.0, 0.0], [0.0, 11.56, 0.0], [0.0, 0.0, 11.56]], "sites_fractional": [["Al", 0.2164, 0.8864, 0.6679], ["O", 0.6638, 0.0461, 0.4025], ["Al", 0.741, 0.6448, 0.9602], ["La", 0.1912, 0.4033, 0.0824], ["Al", 0.0485, 0.6357, 0.4103], ["La", 0.9, 0.4117, 0.3183], ["O", 0.9225, 0.3839, 0.8664], ["La", 0.4903, 0.3788, 0.6543], ["La", 0.0435, 0.1403, 0.5372], ["O", 0.331, 0.4077, 0.3715], ["La", 0.1832, 0.9319, 0.0543], ["O", 0.446, 0.7426, 0.7424], ["O", 0.5575, 0.8162, 0.5036], ["O", 0.036, 0.3466, 0.6599], ["O", 0.7985, 0.0327, 0.1848], ["O", 0.8476, 0.3182, 0.4962], ["O", 0.8007, 0.1236, 0.7373], ["Al", 0.1157, 0.1631, 0.27], ["O", 0.2887, 0.4835, 0.6908], ["O", 0.2111, 0.2253, 0.1719], ["La", 0.4251, 0.671, 0.0999], ["Al", 0.2359, 0.4829, 0.8343], ["O", 0.8612, 0.2406, 0.0746], ["Al", 0.438, 0.974, 0.236], ["Al", 0.7066, 0.2269, 0.0534], ["O", 0.0317, 0.0724, 0.1769], ["La", 0.9183, 0.8875, 0.2841], ["O", 0.1316, 0.5799, 0.889], ["O", 0.3421, 0.8757, 0.1745], ["O", 0.0594, 0.2728, 0.3614], ["O", 0.965, 0.6117, 0.2864], ["O", 0.0403, 0.1552, 0.8049], ["La", 0.2741, 0.1545, 0.7947], ["O", 0.651, 0.2178, 0.1986], ["Al", 0.1695, 0.7228, 0.8632], ["O", 0.4826, 0.0439, 0.5909], ["La", 0.3596, 0.6528, 0.5942], ["La", 0.6516, 0.6396, 0.4185], ["Al", 0.9189, 0.8564, 0.9272], ["O", 0.4539, 0.2104, 0.7647], ["O", 0.5123, 0.4928, 0.1067], ["O", 0.6929, 0.3551, 0.7055], ["Al", 0.9065, 0.0989, 0.0981], ["Al", 0.3082, 0.551, 0.3205], ["O", 0.7234, 0.9167, 0.6212], ["Al", 0.4553, 0.4218, 0.9855], ["O", 0.7037, 0.4708, 0.3243], ["O", 0.2988, 0.7767, 0.9384], ["Al", 0.0364, 0.3079, 0.8063], ["O", 0.2483, 0.2228, 0.5825], ["O", 0.881, 0.8167, 0.0831], ["O", 0.6199, 0.7068, 0.033], ["O", 0.4068, 0.9595, 0.3832], ["La", 0.6814, 0.9042, 0.0326], ["La", 0.8644, 0.4668, 0.6487], ["O", 0.6578, 0.1105, 0.9731], ["O", 0.7154, 0.3625, 0.9822], ["O", 0.5314, 0.91, 0.881], ["La", 0.7266, 0.1852, 0.548], ["La", 0.6494, 0.7301, 0.7139], ["La", 0.0111, 0.6487, 0.0985], ["O", 0.8406, 0.557, 0.0314], ["O", 0.9424, 0.92, 0.7847], ["O", 0.037, 0.7824, 0.442], ["La", 0.2151, 0.8656, 0.3643], ["Al", 0.8754, 0.4013, 0.0112], ["O", 0.3148, 0.8503, 0.5548], ["O", 0.7853, 0.6513, 0.5875], ["O", 0.2058, 0.6141, 0.4197], ["O", 0.7153, 0.5626, 0.831], ["O", 0.4437, 0.6213, 0.3182], ["Al", 0.9163, 0.067, 0.8163], ["O", 0.3332, 0.5052, 0.9503], ["Al", 0.6686, 0.0743, 0.2535], ["Al", 0.4482, 0.9168, 0.5228], ["O", 0.0004, 0.5157, 0.4902], ["Al", 0.6821, 0.9098, 0.4743], ["O", 0.1754, 0.3435, 0.8665], ["Al", 0.6739, 0.4169, 0.8459], ["O", 0.9032, 0.0183, 0.9673], ["O", 0.1097, 0.9685, 0.6076], ["O", 0.5814, 0.9594, 0.1984], ["La", 0.1714, 0.4042, 0.5211], ["O", 0.1016, 0.8251, 0.2035], ["O", 0.5448, 0.2802, 0.4792], ["La", 0.9215, 0.8527, 0.5987], ["O", 0.0638, 0.8002, 0.9423], ["O", 0.54, 0.5719, 0.5844], ["O", 0.4149, 0.1237, 0.2263], ["O", 0.3005, 0.9495, 0.7777], ["La", 0.5974, 0.0748, 0.7816], ["O", 0.5246, 0.4196, 0.8543], ["O", 0.1801, 0.7472, 0.7151], ["Al", 0.3405, 0.1753, 0.106], ["O", 0.1772, 0.0671, 0.3714], ["O", 0.9074, 0.0164, 0.4713], ["Al", 0.3987, 0.8475, 0.8406], ["O", 0.3969, 0.3021, 0.054], ["O", 0.7633, 0.814, 0.3892], ["O", 0.2467, 0.5691, 0.182], ["La", 0.5374, 0.3802, 0.2719], ["O", 0.7916, 0.774, 0.8834], ["O", 0.298, 0.085, 0.9934], ["La", 0.3814, 0.1624, 0.4445], ["O", 0.995, 0.4239, 0.1137]]}, "structure_after_r2scan": {"lattice_angstrom": [[11.635, 0.045, 0.042], [0.045, 11.673, -0.115], [0.042, -0.115, 11.366]], "sites_fractional": [["Al", 0.2072, 0.8785, 0.6684], ["O", 0.6508, 0.0489, 0.4048], ["Al", 0.7469, 0.6465, 0.9581], ["La", 0.1945, 0.4, 0.0844], ["Al", 0.0464, 0.6371, 0.413], ["La", 0.9017, 0.4135, 0.3155], ["O", 0.9256, 0.3811, 0.8648], ["La", 0.496, 0.3815, 0.6543], ["La", 0.0472, 0.1398, 0.5416], ["O", 0.3332, 0.4176, 0.3722], ["La", 0.185, 0.9332, 0.0539], ["O", 0.442, 0.7436, 0.739], ["O", 0.5533, 0.8168, 0.5047], ["O", 0.0364, 0.3435, 0.6561], ["O", 0.7942, 0.0359, 0.1861], ["O", 0.848, 0.3245, 0.4934], ["O", 0.8125, 0.1214, 0.7322], ["Al", 0.1171, 0.1654, 0.2706], ["O", 0.2927, 0.4819, 0.6888], ["O", 0.2144, 0.224, 0.1723], ["La", 0.4251, 0.6694, 0.0981], ["Al", 0.2387, 0.479, 0.8342], ["O", 0.8614, 0.2427, 0.0827], ["Al", 0.4351, 0.9685, 0.2369], ["Al", 0.7087, 0.2284, 0.0543], ["O", 0.0295, 0.076, 0.1798], ["La", 0.9136, 0.8915, 0.282], ["O", 0.1366, 0.578, 0.8925], ["O", 0.339, 0.8732, 0.1732], ["O", 0.0635, 0.2775, 0.3634], ["O", 0.9662, 0.6082, 0.2863], ["O", 0.0468, 0.1532, 0.7997], ["La", 0.2838, 0.1499, 0.7894], ["O", 0.6464, 0.2174, 0.1994], ["Al", 0.1712, 0.7193, 0.8635], ["O", 0.4622, 0.0358, 0.6033], ["La", 0.3593, 0.6479, 0.588], ["La", 0.654, 0.6451, 0.4158], ["Al", 0.9221, 0.8563, 0.9269], ["O", 0.461, 0.2129, 0.7629], ["O", 0.5113, 0.4929, 0.1113], ["O", 0.6979, 0.3524, 0.7047], ["Al", 0.9046, 0.101, 0.1015], ["Al", 0.3064, 0.5576, 0.3194], ["O", 0.7094, 0.926, 0.6258], ["Al", 0.4581, 0.4178, 0.9889], ["O", 0.7046, 0.4731, 0.3265], ["O", 0.2997, 0.7738, 0.9383], ["Al", 0.0405, 0.3051, 0.8037], ["O", 0.2498, 0.2234, 0.5828], ["O", 0.8778, 0.8185, 0.0821], ["O", 0.6206, 0.7086, 0.0241], ["O", 0.4025, 0.9543, 0.3859], ["La", 0.6805, 0.905, 0.0275], ["La", 0.8661, 0.4692, 0.6486], ["O", 0.6656, 0.1104, 0.9704], ["O", 0.7207, 0.3629, 0.9846], ["O", 0.5279, 0.9126, 0.876], ["La", 0.7388, 0.1866, 0.5463], ["La", 0.6434, 0.7276, 0.7163], ["La", 0.0147, 0.6487, 0.0977], ["O", 0.8435, 0.5581, 0.0313], ["O", 0.9491, 0.919, 0.7834], ["O", 0.0269, 0.783, 0.4421], ["La", 0.2055, 0.8696, 0.3705], ["Al", 0.8781, 0.4026, 0.0112], ["O", 0.3087, 0.8412, 0.5551], ["O", 0.7851, 0.659, 0.587], ["O", 0.2023, 0.6184, 0.4208], ["O", 0.7216, 0.5602, 0.8283], ["O", 0.4392, 0.6295, 0.3202], ["Al", 0.9238, 0.0661, 0.8163], ["O", 0.3358, 0.4973, 0.9514], ["Al", 0.6606, 0.0748, 0.2527], ["Al", 0.4385, 0.91, 0.5274], ["O", 0.0014, 0.5186, 0.4936], ["Al", 0.6704, 0.9149, 0.4761], ["O", 0.1783, 0.3413, 0.864], ["Al", 0.6793, 0.4167, 0.8473], ["O", 0.9082, 0.0191, 0.9683], ["O", 0.1097, 0.9622, 0.5967], ["O", 0.5789, 0.9557, 0.1973], ["La", 0.1719, 0.403, 0.5171], ["O", 0.0972, 0.8274, 0.2034], ["O", 0.5444, 0.2786, 0.4787], ["La", 0.908, 0.8585, 0.5956], ["O", 0.065, 0.7983, 0.9429], ["O", 0.5445, 0.5731, 0.5814], ["O", 0.4147, 0.1174, 0.2286], ["O", 0.2878, 0.9432, 0.7819], ["La", 0.602, 0.0733, 0.7767], ["O", 0.5318, 0.4214, 0.8579], ["O", 0.175, 0.7404, 0.7131], ["Al", 0.3449, 0.1736, 0.1072], ["O", 0.1765, 0.0692, 0.3712], ["O", 0.8998, 0.0275, 0.4732], ["Al", 0.395, 0.8491, 0.8395], ["O", 0.4036, 0.2986, 0.0581], ["O", 0.7595, 0.8228, 0.3918], ["O", 0.2443, 0.571, 0.1797], ["La", 0.5377, 0.3821, 0.279], ["O", 0.7962, 0.7738, 0.8788], ["O", 0.3019, 0.083, 0.9926], ["La", 0.387, 0.1557, 0.4502], ["O", 0.9988, 0.4237, 0.1109]]}, "run_times": ["r²SCAN and HSE06 on the channel's crystal in our DFT code (8 atoms): 44 s on 16 vCPUs (Intel Xeon).", "melt, quench and vibrations of the glass with PET-MAD, 6 runs (105 atoms): 854 to 948 s each on 4 vCPUs (Intel Xeon).", "r²SCAN relaxation of the glass in our DFT code, 6 runs (105 atoms): 147 to 746 s each on 16 vCPUs (AMD EPYC, Intel Xeon).", "levels of the glass in our DFT code, once with HSE06 and twice with dielectric-dependent PBE0, 6 runs (105 atoms): 318 to 396 s each on 16 vCPUs (AMD EPYC, Intel Xeon).", "melt and quench of the insulator on the channel with PET-MAD, 10 runs (234 atoms): 1,223 to 1,320 s each on 16 vCPUs (AMD EPYC).", "r²SCAN relaxation of the stack in our DFT code, 10 runs (234 atoms): 222 to 521 s each on 16 vCPUs (AMD EPYC, Intel Xeon)."]}